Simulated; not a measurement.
{"formula": "La3Co2Ga9", "space_group": "Immm", "property": "relaxed structure and formation energy", "method": {"name": "r²SCAN", "program": "dft", "known_error": "On magnetic metals in our tests, it missed measured formation enthalpies by 0.08 eV per atom and volumes by 2% on average. Its competing phases and elements may have used any of our builds. Put on one zero, their energies agreed within 0.13 meV per atom in nine of ten, but about one magnetic run in fifty ended in another state."}, "notes": ["The hull is built from a list of measured and predicted phases of these elements, in the same method. Most of those were relaxed by a learned potential and then loosely by DFT, which in a few left the potential's cell as it was.", "In our tests the cohesive energies of 22 transition metals missed by 0.4 eV per atom on average, and a compound carries its elements' errors in proportion.", "The states at the Fermi level are averaged over about 0.1 eV.", "A label such as La1 counts that element's sites, in the structure's order.", "The formation energy is relative to double hcp La, ferromagnetic fcc Co (lower in r²SCAN than its usual form) and α-Ga.", "Our list of phases has no other structure of this formula, so none was compared.", "r²SCAN puts the magnetic metals Cr, Fe and Co too low in energy beside many of their compounds, so one that has been made can seem unstable, most of all where that element is among its competing phases. In our tests, the formation energies of CoSb, Co₂P, Zr₂Co, HfCo₂, FeGe, FeSi and Cr₃Si lay about 0.1 to 0.2 eV per atom above measured ones, but those of Pt's alloys with Cr or Fe (CrPt₃, FePt, FePt₃ and Fe₃Pt) lay about as far below.", "A non-collinear magnetic order, of which none was calculated, may be lower.", "r²SCAN can give a metal moments that are too large, or that the real one lacks, and can choose the wrong order."], "values": {"formation_energy_eV_per_atom": -0.513, "energy_above_hull_meV_per_atom": 90, "cohesive_energy_eV_per_atom": 3.86, "band_gap_eV": 0.0, "states_at_fermi_level_per_eV_per_atom": 0.26, "unenhanced_sommerfeld_coefficient_mJ_per_K2_per_mol_of_atoms": 0.61, "density_g_per_cm3": 7.24, "volume_Å3_per_atom": 19.04, "magnetic_order": "antiferromagnetic", "kind_of_order_is_decided_in_this_method": true, "net_moment_μB_per_formula_unit": 0.0, "dimensions_of_bonding": 3, "is_polar": false, "nearest_neighbours_Å": {"Co–Ga": 2.53, "Ga–Ga": 2.57, "La–Co": 3.09, "La–Ga": 3.12}, "neighbours": {"La1": "12 Ga (4 at 3.20 and 8 at 3.22 Å), 4 Co at 3.68 Å and 2 La at 3.90 Å", "La2": "2 Co at 3.09 Å, 14 Ga at 3.12 to 3.51 Å and 1 La at 3.90 Å", "Co": "8 Ga (2 at 2.53, 4 at 2.75 and 2 at 2.85 Å) and 2 La at 3.09 Å", "Ga1": "4 Ga at 2.69 Å, 4 Co at 2.85 Å and 4 La at 3.29 Å", "Ga2": "4 Ga (2 at 2.57, 1 at 2.69 and 1 at 2.85 Å), 2 Co at 2.75 Å and 4 La (2 at 3.12, 1 at 3.20 and 1 at 3.51 Å) [1 more Ga at 3.36 Å]", "Ga3": "1 Co at 2.53 Å, 4 Ga (2 at 2.57, 1 at 2.73 and 1 at 2.85 Å) and 5 La (4 at 3.22 and 1 at 3.49 Å)"}, "shortest_distances_of_other_pairs_Å": {"Co–Co": 3.69}, "lowest_mixture_of_other_formulas": [{"formula": "La3Ga8", "space_group": "Immm", "share_of_atoms": 0.393, "formation_energy_eV_per_atom": -0.727, "structure_is_from": "Alexandria"}, {"formula": "LaGa2", "space_group": "P6/mmm", "share_of_atoms": 0.321, "formation_energy_eV_per_atom": -0.819, "structure_is_from": "the Materials Project"}, {"formula": "CoGa", "space_group": "Pm-3m", "share_of_atoms": 0.286, "formation_energy_eV_per_atom": -0.189, "structure_is_from": "the Materials Project"}], "energy_above_that_mixture_meV_per_atom": 90}, "structure": {"cell": {"a": 4.333, "b": 9.634, "c": 12.769}, "sites": [["La", "2a", 0, 0, 0], ["La", "4i", 0, 0, 0.3056], ["Co", "4h", 0, 0.1914, 0.5], ["Ga", "2d", 0.5, 0, 0.5], ["Ga", "8l", 0, 0.2822, 0.1316], ["Ga", "8l", 0, 0.3582, 0.3472]], "relaxed_in": "r²SCAN", "before_relaxation": {"source": "a calculated one from the Alexandria database", "space_group": "Immm", "cell": {"a": 4.353, "b": 9.7, "c": 12.653}, "sites": [["La", "2a", 0, 0, 0], ["La", "4i", 0, 0, 0.3062], ["Co", "4h", 0, 0.1911, 0.5], ["Ga", "2d", 0.5, 0, 0.5], ["Ga", "8l", 0, 0.2816, 0.1267], ["Ga", "8l", 0, 0.358, 0.346]]}}, "notes_on_the_results": {"notes": ["DFT reaches this structure both by itself and after a learned potential has taken the relaxation's first steps. No distortion of lower symmetry was looked for, except any that an order of spins or orbitals brings, so the crystal may be unstable against one.", "Its electrons could fill whole bands, but these overlap the next by at least 0.73 eV."]}, "run_times": {"relaxation_and_ground_state": ["The learned potential PET-OMat, first guess at the structure, which DFT may not use (14 atoms): 7 s on 4 vCPUs (AMD EPYC).", "r²SCAN single point, 3 runs (14 atoms): from 18 s (135 k-points, light settings) to 28 s (40 k-points, spin-polarised) on 4 vCPUs (Intel Xeon), summing to 73 s.", "r²SCAN single point, 16 runs (spin-polarised): from 8 s (14 atoms, 144 k-points, light settings) to 42 s (28 atoms, 80 k-points, light settings) on 16 vCPUs, summing to 5.3 min.", "r²SCAN relaxation, 3 runs (spin-polarised): from 16 s (14 atoms, 72 k-points, 6 steps) to 36 s (28 atoms, 80 k-points, 5 steps) on 16 vCPUs (AMD EPYC), summing to 75 s.", "r²SCAN single point with band energies (28 atoms, 225 k-points, bands at 144 k-points, spin-polarised): 2.8 min on 16 vCPUs (AMD EPYC).", "Together these used 2.6 vCPU-hours."]}}